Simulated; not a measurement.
{"formula": "Sc6Bi2Sb3Te", "space_group": "C2/m", "property": "orbital make-up of the electronic states", "method": {"name": "r²SCAN+rVV10, with Löwdin's projections of the states", "program": "our DFT code", "known_error": "In our tests on 61 crystals, our DFT code and VASP agreed within 0.05 eV on a centre and 1 point on a share nine times in ten, but another choice of orbitals often changes a share by 10 to 60% of itself, and typically moves a centre by 0.1 eV, or by 0.3 for an early metal's d and 0.7 for a metal's p."}, "notes": ["Our DFT code projects the states on free atoms' orbitals, made orthogonal by Löwdin's method, and our own script averages over energy, so counts and shares are approximate.", "A shell's centre is the mean energy of the middle 80% of its filled states, over all its element's atoms, and its marks are the means around their 10% and 90% points. Its count includes its share of the bonds, so a formally empty shell has one too.", "Energies are from the Fermi level, and states are counted down to −17 eV. A shell may have gaps between its marks, so its centre is a mean and needn't be a level. Weight in a distant band can pull a mark far out, and the centre too.", "Densities of states are of both spins, and are converged to about 5%, except beside narrow peaks and in dips. Those at the Fermi level are averaged over about 0.1 eV, so beside a steep edge they take in its tail.", "The rest of the states lies in shells that aren't named, such as most elements' outer s, or in no orbital, as between the atoms. Most metals' empty p shells aren't projected on, so their neighbours' counts and shares take in part of that weight.", "The d shell of Sc is wide enough to take in part of the neighbours' states, so its weight in the filled states and at the Fermi level can be too high.", "These states are calculated without spin–orbit coupling, which would split Bi 6p, Sb 5p and Te 5p."], "structure": {"cell": {"a": 18.188, "b": 4.172, "c": 8.345, "beta": 103.26}, "sites": [["Sc", "4i", 0.1652, 0, 0.0871], ["Sc", "4i", 0.1689, 0, 0.5799], ["Sc", "4i", 0.4984, 0, 0.7566], ["Bi", "4i", 0.3337, 0, 0.1675], ["Sb", "2a", 0, 0, 0], ["Sb", "4i", 0.3339, 0, 0.6663], ["Te", "2c", 0, 0, 0.5]], "relaxed_in": "r²SCAN+rVV10", "starting_structure": "a calculated one from the Alexandria database"}, "values": {"filled_shells": {"Sc 3d": {"electrons_per_atom": 1.8, "centre_eV": -2.55, "lower_mark_eV": -6.6, "upper_mark_eV": -0.8}, "Bi 6s": {"electrons_per_atom": 1.7, "centre_eV": -11.29, "lower_mark_eV": -11.8, "upper_mark_eV": -10.0}, "Bi 6p": {"electrons_per_atom": 4.0, "centre_eV": -2.69, "lower_mark_eV": -4.5, "upper_mark_eV": -1.4}, "Sb 5s": {"electrons_per_atom": 1.6, "centre_eV": -9.81, "lower_mark_eV": -10.3, "upper_mark_eV": -8.6}, "Sb 5p": {"electrons_per_atom": 4.0, "centre_eV": -2.94, "lower_mark_eV": -4.6, "upper_mark_eV": -1.7}, "Te 5s": {"electrons_per_atom": 1.7, "centre_eV": -12.56, "lower_mark_eV": -12.8, "upper_mark_eV": -11.4}, "Te 5p": {"electrons_per_atom": 4.7, "centre_eV": -4.19, "lower_mark_eV": -5.2, "upper_mark_eV": -2.5}}, "states_at_the_fermi_level_per_eV_per_atom": 0.24, "mean_states_per_eV_per_atom_in_ranges_from_the_fermi_level": {"−1.5 to 0 eV": 0.21, "−0.3 to 0 eV": 0.2, "0 to 0.3 eV": 0.35, "0 to 1.5 eV": 1.05}, "shares_at_the_fermi_level_percent": {"Sc 3d": 80, "Sb 5p": 6, "Bi 6p": 6, "Te 5p": 2, "the rest": 6}, "states_at_the_fermi_level_per_eV_per_atom_of_its_element": {"Sc 3d": 0.39, "Bi 6s": 0.001, "Bi 6p": 0.081, "Sb 5s": 0.001, "Sb 5p": 0.063, "Te 5s": 0.002, "Te 5p": 0.051}}, "ground_state": {"method": "r²SCAN+rVV10", "program": "our DFT code", "energy_above_hull_meV_per_atom": 7, "magnetic_order": "none"}, "notes_on_the_results": {"notes": ["Within 1.5 eV of the Fermi level the density of states, per eV and atom and averaged over about 0.1 eV, is highest (2.68) at the upper end of that range. Within 1.5 eV of the Fermi level it is lowest (0.13) at −0.70 eV."]}, "run_times": {"this_property": ["Our DFT code, r²SCAN+rVV10 single point with density of states (12 atoms, 405 k-points, 2,048-point k-mesh for the density of states): 1.8 min on 16 vCPUs (AMD EPYC)."]}}